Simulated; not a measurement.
{"property": "binding of a point defect to a dislocation", "host": "AlAs", "host_structure": "zinc-blende", "dislocation": "90° Shockley partial", "burgers_vector": "1/6⟨112⟩, 2.32 Å long", "line": "⟨110⟩", "glide_plane": "{111}", "core": "As core", "form": "glide set, with the double-period reconstruction", "defect": "interstitial Be", "series": ["Interstitials at the 90° Shockley partial (As core; double period) in AlAs, by defect", "Interstitial Be at the dislocations of AlAs, by dislocation"], "definition": "The defect's energy in the perfect crystal less that at its best place found at the core, each over the same cell without it, so that a positive value means attraction. The defect is defined by the atoms added and removed, and may take any shape. The main value has the Fermi level at the middle of each method's own gap, and on each side the charge that HSE06 makes stable there, among those found. The cores' own bands keep their filling.", "cell": "A periodic cell of 576 atoms, 16.1 Å long along the line, has two straight dislocations of opposite sign, joined by a ribbon of intrinsic stacking fault. Each lies 20 Å from the nearest other, and the cell was strained to cancel its mean stress, except along the line. The two cores are chemically unlike, and can carry opposite charges, which shifts each one's electrostatic potential. One dislocation takes the defect.", "method": "Plane-wave PAW DFT in our DFT code, at 0 K, with no vibrations or spin–orbit coupling. Every run has a cutoff of 330 eV (the middle of its fade, and below the program's default for many elements), with our DFT code's larger frozen core for As, and Gaussian smearing of 0.01 eV. r²SCAN relaxed the structures, at its own lattice. The values in HSE06 and a dielectric-dependent r²SCAN hybrid (12.1% exact exchange, which is 1/ε∞ in r²SCAN) are single points on those. Each supercell's energy follows our DFT code's search for lower electronic states, magnetic ones included. The reference is a perfect supercell of 576 atoms with the same length along the line. Forces are under 0.02 eV/Å, at the k-point (¼, ¼, ¼). Charged cells have Kumagai and Oba's correction, with r²SCAN's static permittivity (a mean of 10.3), and the two cells are aligned by the potential at the atoms farthest from the cores. A charge counts only where our own test finds its carriers bound to the defect, and not spread through the cell or along a core. A carrier that only a hybrid's own relaxation would trap is missed.", "search": "At the core the learned potential PET-MAD made 96 relaxations, from unlike hollows and other places and from random leaps. At each charge of the main search another learned potential relaxed 76 starts. In 224 more in all, the interstitial had changed places with a near atom. DFT relaxed 34 structures: the lowest of those, and at other charges its own lowest and some with a bond opened, and some for their likeness to the crystal's best, and some from forms that were found for like defects or in other cells. The perfect crystal was searched likewise, with 18 in DFT.", "known_errors": "This kind of calculation missed its small check against measurements. In Si, r²SCAN binds neutral O 44% and neutral B 90% more strongly than measured, and neutral Au 53% more weakly, though measurements average over sites. A weaker check of sites, mostly against images of nitride alloys, passed with 9 of 10: in eight cases in GaN, AlN and diamond (four from one experiment) r²SCAN puts the solute on the observed side of the core, as its size alone would, and in GaN it picks the dislocation that gathers more Al, but not the one that gathers more Mg. Binding energies in other hosts, and the charge levels, are unchecked. In 15 repeats, a cell with 1.8 times the atoms changed r²SCAN's binding by 0.025 eV (3%) on average, and by up to 0.08 eV (20%) for a charged dopant in GaAs. In 5, a longer line changed it by 0.016 eV (1%) on average. In 29 random cases, two searches from different seeds, one twice as wide and neither with exchanges of atoms, gave main values within 0.05 eV in 25. For a vacancy and an interstitial in SiC they differed by 0.6 and 0.7 eV (19 and 66%). In 6 cases the energy at some charge differed by over 0.1 eV, so the other charges and the levels are less sure. On 67 bindings in 14 semiconductors, r²SCAN in VASP differed by 0.024 eV (2%) on average, and at most by 0.18 eV (43%), for Cu in InP. That leaves out five in which VASP ended in another spin state, and those in which it gave no value. In 58 tests of r²SCAN, PBEsol and RPBE on small cells, these settings gave forces within 0.5% of those at 600 eV with the default cores.", "doubts": ["A charged defect's binding here includes the electrostatic potential of a charged line, which depends on the distance to the other core, and in a real crystal on its screening."], "charge": {"at_the_core": -2, "in_the_perfect_crystal": 2}, "binding_energy_eV": {"r²SCAN": 2.46, "HSE06": 1.99, "dielectric-dependent r²SCAN hybrid": 2.4}, "agreement": "All find attraction. They span 0.47 eV, or 21% of their mean size.", "by_charge": {"+2": {"r²SCAN at the core": "4 As + 3 Al at 2.32–2.88 Å, 0.0 μB, and metastable, as freeing carriers to a band gains 0.12 eV", "r²SCAN in the perfect crystal": "4 As + 6 Al at 2.39–2.94 Å, 0.0 μB"}, "+1": {"r²SCAN at the core": "4 As + 3 Al at 2.33–2.89 Å, 1.0 μB, and metastable, as freeing carriers to a band gains 0.78 eV", "r²SCAN in the perfect crystal": "3 As + 3 Al at 2.31–2.48 Å, 1.0 μB"}, "0": {"r²SCAN at the core": "3 As at 2.10–2.37 Å, 0.0 μB", "r²SCAN in the perfect crystal": "4 As + 1 Al at 2.17–2.49 Å, 0.0 μB", "binding_eV": {"r²SCAN": 2.44, "HSE06": 2.3}}, "−1": {"r²SCAN at the core": "changes the other dislocation's bonds, probably by passing carriers to it", "r²SCAN in the perfect crystal": "3 As + 1 Al at 2.19–2.47 Å, 1.0 μB, and metastable, as freeing carriers to a band gains 0.28 eV"}, "−2": {"r²SCAN at the core": "3 As + 1 Al at 2.09–2.55 Å, 0.0 μB", "r²SCAN in the perfect crystal": "3 As + 3 Al at 2.25–2.61 Å, 0.0 μB, and metastable, as freeing carriers to a band gains 0.64 eV"}, "−3": {"r²SCAN at the core": "3 As + 1 Al at 2.09–2.55 Å, 1.0 μB, but not stable while the clean core is neutral, so the core itself may hold these carriers", "r²SCAN in the perfect crystal": "not calculated"}}, "charge_levels": {"about": "Transitions between the charges that count, in eV above the perfect crystal's valence edge, so with no shallow, hydrogen-like ones. HSE06 has only the charges that r²SCAN makes stable, or nearly so, in or near its gap, at the core or in the crystal. The core's are given only within the window in which the clean core stays neutral, as judged by the clean array's bands and by opening a bond to trap two carriers. Here it's narrowed by a deeper trap, which separate runs found by relaxing a guest's charged form without the guest.", "r²SCAN": {"crystal's_gap": 1.81, "in_the_perfect_crystal": {"+2/0": 1.27}, "window": [0.78, 0.96], "at_the_core": "none found", "binding_eV_with_the_Fermi_level_at_the_window's_ends": [1.96, 2.68]}, "HSE06": {"crystal's_gap": 2.09, "in_the_perfect_crystal": {"+2/0": 1.46}, "window": [0.77, 1.23], "at_the_core": "none found", "binding_eV_with_the_Fermi_level_at_the_window's_ends": [0.92, 2.73]}}, "by_place": {"about": "r²SCAN's binding at each unlike place that it relaxed, with the charge +2 there and in the perfect crystal. It leaves out 5 where the defect didn't hold that charge or the other dislocation changed, which may be lower.", "columns": ["x from the core's middle (Å)", "y", "the clean site's volume (% over the crystal's)", "nearest atoms", "binding (eV)"], "rows": [[-0.9, -4.5, -3.6, "4 As + 3 Al at 2.32–2.88 Å", -0.22], [-3.3, 5.6, 2.0, "4 As + 2 Al at 2.36–2.92 Å", -0.33], [-5.2, -1.1, -1.1, "4 As + 2 Al at 2.33–2.79 Å", -0.35]]}, "structures_in_r²SCAN": {"about": "Of the main states. Atoms are given in Å from the guest, with z along the line, and at the core y normal to {111}. The crystal's nearest neighbours are 2.46 Å apart. An interstitial's clean site is the six nearest atoms of the clean cell. A Löwdin charge depends on its basis, and suits only a comparison of the two places.", "clean_core": {"period_ang": 8.03, "in_8.03_ang_of_line": {"rings_of_3_4_5_or_7_atoms": {"5": 4, "7": 8}, "atoms_without_their_four_usual_neighbours": {"As bonded to 3 Al and 1 As": 4}}, "shortest_and_longest_bonds_ang": {"Al–As": [2.39, 2.56], "As–As": [2.51, 2.51]}, "least_and_greatest_bond_angle_deg": [94, 133]}, "at_the_core": {"ang_from_the_core's_middle": 1.8, "side": "level with its middle", "clean_site's_Voronoi_volume_percent_over_the_crystal's": 0.8, "electron's_potential_energy_at_the_clean_site_over_the_far_atoms'_eV": -0.61, "nearest_atoms": "3 As + 1 Al at 2.09–2.55 Å", "host_atoms_that_moved_over_0.3_bonds": 4, "Lowdin_charge_e": 1.39, "moment_added_to_the_cell_muB": 0.0, "charge_correction_eV": 0.27, "atoms": ["Be 0.00 0.00 0.00", "As 2.08 -0.12 0.23", "As -1.27 -0.12 -1.79", "As -1.06 -0.07 1.97", "Al -2.41 0.84 0.11", "Al 1.98 -2.55 0.10", "As -0.30 -3.38 0.05", "Al 2.80 0.86 -1.86", "Al -1.40 -2.48 2.02", "Al -1.47 -2.53 -1.92", "As -1.58 3.23 0.06", "Al 2.87 0.84 2.31", "Al 0.89 3.95 0.09", "Al -0.72 0.82 -3.97", "As 1.66 0.02 -3.80", "As 2.21 3.28 -1.91"]}, "in_the_perfect_crystal": {"nearest_atoms": "4 As + 6 Al at 2.39–2.94 Å", "host_atoms_that_moved_over_0.3_bonds": 0, "Lowdin_charge_e": 1.48, "moment_added_to_the_cell_muB": 0.0, "charge_correction_eV": 0.29, "atoms": ["Be 0.00 0.00 0.00", "As 2.25 0.80 0.00", "As 0.00 -2.39 0.00", "As -1.13 0.80 -1.95", "As -1.13 0.80 1.96", "Al 2.40 -1.70 0.00", "Al 1.20 1.70 -2.07", "Al -1.20 -1.70 -2.07", "Al 1.20 1.70 2.08", "Al -1.20 -1.69 2.08", "Al -2.40 1.70 0.00"]}}, "run_times": ["r²SCAN relaxation of the host alone in the dipole's cell, with a search for lower electronic states, in our DFT code (576 atoms): 30 s on one H100.", "a search of a defect's sites and shapes, with the learned potential PET-MAD, 2 runs (576 atoms): 265 to 388 s each on 16 vCPUs (AMD EPYC, Intel Xeon).", "r²SCAN relaxation of the defect in the dipole's cell, with a search for lower electronic states, in our DFT code, 34 runs (577 atoms): 28 to 258 s each on one H100.", "relaxations with a learned potential, and not DFT, 17 runs (577 atoms): 4 to 21 s each on one shared H100.", "r²SCAN relaxation of the host after the guest has left, in the dipole's cell, with a search for lower electronic states, in our DFT code, 5 runs (576 atoms): 42 to 272 s each on one H100.", "HSE06 single point of the defect in the dipole's cell, with a search for lower electronic states, in our DFT code, 5 runs (577 atoms): 48 to 61 s each on one H100.", "HSE06 single point of the host alone in the dipole's cell, with a search for lower electronic states, in our DFT code (576 atoms): 49 s on one H100.", "r²SCAN relaxation of carriers that the clean core traps, in the dipole's cell, with a search for lower electronic states, in our DFT code, 2 runs (576 atoms): 32 to 213 s each on one H100.", "HSE06 single point of carriers that the clean core traps, in the dipole's cell, with a search for lower electronic states, in our DFT code (576 atoms): 50 s on one H100.", "dielectric-dependent r²SCAN hybrid single point of the defect in the dipole's cell, with a search for lower electronic states, in our DFT code (577 atoms): 70 s on one H100.", "dielectric-dependent r²SCAN hybrid single point of the host alone in the dipole's cell, with a search for lower electronic states, in our DFT code (576 atoms): 77 s on one H100.", "r²SCAN relaxation of the host alone in the perfect supercell, with a search for lower electronic states, in our DFT code (576 atoms): 24 s on one H100.", "r²SCAN relaxation of the defect in the perfect supercell, with a search for lower electronic states, in our DFT code, 18 runs (577 atoms): 28 to 121 s each on one H100.", "HSE06 single point of the defect in the perfect supercell, with a search for lower electronic states, in our DFT code, 4 runs (577 atoms): 50 to 57 s each on one H100.", "HSE06 single point of the host alone in the perfect supercell, with a search for lower electronic states, in our DFT code (576 atoms): 50 s on one H100.", "dielectric-dependent r²SCAN hybrid single point of the defect in the perfect supercell, with a search for lower electronic states, in our DFT code (577 atoms): 69 s on one H100.", "dielectric-dependent r²SCAN hybrid single point of the host alone in the perfect supercell, with a search for lower electronic states, in our DFT code (576 atoms): 72 s on one H100."]}